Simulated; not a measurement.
{"formula": "TiS3", "space_group": "Pmmn", "property": "relaxed structure and ground state", "method": {"name": "RPBE", "program": "dft", "in_general": "The crystal is relaxed with density functional theory in a plane-wave PAW code, using RPBE, a GGA functional, with spin. DFT starts from a learned potential's guess (PET-MAD or PET-OMat) where that lies near the starting structure, and from the starting structure too where the guess goes far. A few collinear magnetic orders are tried wherever a moment survives, and the relaxation keeps the starting symmetry unless such an order lowers it. All this is at 0 K, for perfectly ordered crystals, without zero-point energy, spin–orbit coupling, a Hubbard U or long-range dispersion forces."}, "caution": "Some of these results are doubtful; see the notes after them.", "values": {"volume_Å3_per_atom": 23.57, "density_g_per_cm3": 2.54, "formation_energy_eV_per_atom": -0.892, "band_gap_eV": 0.29, "least_direct_gap_eV": 0.29, "magnetic_order": "none"}, "structure": {"origin_choice": 2, "cell": {"a": 3.453, "b": 5.145, "c": 10.614}, "sites": [["Ti", "2a", 0.25, 0.25, 0.1263], ["S", "2b", 0.25, 0.75, 0.0412], ["S", "4e", 0.25, 0.5505, 0.7307]], "relaxed_in": "RPBE", "starting_structure": "a measured one from the Crystallography Open Database", "before_relaxation": {"space_group": "P2_1/m", "cell": {"a": 4.948, "b": 3.379, "c": 8.748, "beta": 97.62}, "sites": [["Ti", "2e", 0.2128, 0.25, 0.349], ["S", "2e", 0.0386, 0.25, 0.8236], ["S", "2e", 0.6117, 0.25, 0.827], ["S", "2e", 0.7399, 0.25, 0.4486]]}}, "measured": ["The calculation began from the structure of COD 1520546 (Lipatov et al., Nanoscale, 2015, doi:10.1039/c5nr01895a)."], "notes_on_the_results": {"notes": ["Relaxed TiS₃: space group Pmmn, 8 atoms in the primitive cell, 23.57 Å³ per atom, 2.54 g/cm³", "The crystal began in space group P2_1/m with 8 atoms in the primitive cell, and ended within 0.03 Å of this higher symmetry.", "Neighbours: Ti has 8 S (2 at 2.48, 4 at 2.52 and 2 at 2.73 Å). S1 has 4 Ti (2 at 2.48 and 2 at 2.73 Å). S2 has 1 S at 2.05 Å and 2 Ti at 2.52 Å. The shortest Ti–Ti distance is 3.45 Å.", "The strongest bonds, judged by their lengths, form layers, and the shortest contact between those is S–S at 5.22 Å.", "DFT ends in this structure from a learned potential's guess, which lay near the starting structure.", "Formation energy: −0.892 eV per atom, from hcp Ti (space group P6_3/mmc) and orthorhombic S₈ (space group Fddd).", "Magnetism: no moments. No lower state came from starting with parallel or opposed spins.", "Band gap (RPBE): 0.29 eV, direct, at the zone-boundary point k = (0, 0, 0.5). The valence bands are as high at Γ, to within 0.01 eV. Here k is in the reciprocal axes of the conventional cell."], "on_the_method": {"caveats": ["Its layers, chains or molecules are all but unbound in this functional, so its volume probably depends on where the relaxation stopped."]}}, "run_times": {"this_calculation": ["RPBE single point, 5 runs (8 atoms): from 3 s (72 k-points, light settings) to 6 s (72 k-points, spin-polarised, light settings) on 4 vCPUs (AMD EPYC), summing to 23 s.", "RPBE relaxation, 2 runs (8 atoms): 6 s (96 k-points, 3 steps) and 21 s (126 k-points, 16 steps) on 4 vCPUs (AMD EPYC).", "RPBE relaxation (8 atoms, 192 k-points, 2 steps): 7 s on 16 vCPUs (AMD EPYC).", "RPBE single point with band energies, 2 runs (8 atoms, 120 k-points): 5 s (bands at 22 k-points) and 8 s (bands at 195 k-points) on 4 vCPUs (AMD EPYC).", "Together these used 6.1 vCPU-minutes."]}}